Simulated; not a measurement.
{"formula": "Ba8RhPt2In", "space_group": "P2/m", "property": "Bader charges", "method": {"name": "r²SCAN, with Bader's analysis of the density", "program": "our DFT code", "known_error": "In our tests on over 100 crystals, our DFT code's and VASP's mean charges of an element differed by 0.01 e in the median, and by about 0.3 e at most, in perchlorates, where our DFT code's match a calculation with all the electrons."}, "notes": ["Sites are numbered by element in the order of the structure's list, and are given only where an element's atoms differ by 0.05 e or more.", "A Bader charge is not an oxidation state: in a salt it's usually smaller, and in an alloy it also counts how the atoms share the space.", "Our own script averages the atoms' charges, and gives any maximum of the density on a bond between two like atoms of a non-metal or metalloid to those atoms.", "Electrons between the atoms, as in an electride, count as an atom's unless the density has a maximum there.", "The values leave out spin–orbit coupling."], "values": {"mean_charges_e": {"Ba": 0.95, "Rh": -1.95, "Pt": -1.86, "In": -1.96}, "charges_of_unlike_sites_e": {"Ba1": 0.81, "Ba2": 1.09, "Ba3": 0.96}, "mean_basin_volumes_Å3": {"Ba": 41.8, "Rh": 46.5, "Pt": 50.2, "In": 76.5}}, "structure": {"cell": {"a": 7.565, "b": 9.728, "c": 7.587, "beta": 91.72}, "sites": [["Ba", "2m", 0.2932, 0, 0.7009], ["Ba", "2n", 0.3165, 0.5, 0.6772], ["Ba", "4o", 0.2049, 0.2214, 0.1989], ["Rh", "1a", 0, 0, 0], ["Pt", "2l", 0.5, 0.2436, 0.5], ["In", "1b", 0, 0.5, 0]], "relaxed_in": "r²SCAN", "starting_structure": "a calculated one from the Alexandria database"}, "ground_state": {"method": "r²SCAN", "program": "our DFT code", "energy_above_hull_meV_per_atom": 64, "magnetic_order": "none"}, "notes_on_the_results": {"notes": ["The remaining notes are on the crystal's structure and ground state.", "The crystal's structure is within 0.1 Å of space group Cmmm."]}, "run_times": {"this_property": ["Our DFT code, r²SCAN single point with Bader charges (12 atoms, 168 k-points): 30 s on 16 vCPUs (AMD EPYC)."]}}